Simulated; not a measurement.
{"formula": "PuWO6", "space_group": "R-3", "property": "effective masses", "method": {"name": "r²SCAN without spin–orbit coupling or phonons, as the bare bands' conductivity masses, averaged over each edge's carriers at 300 K", "program": "The DFT code and BoltzTraP2 26.3.1"}, "notes": ["A carrier's mass is the harmonic mean over directions.", "The distance to the next band is the least at one k-point, among the states within 0.1 eV of the edge.", "The masses are averaged over magnetic domains.", "The moments are held in their order, which a real crystal may have lost at 300 K. Another order, even of nearly the same energy, can halve or double a heavy mass.", "In reality an actinide's 5f bands are much changed by spin–orbit coupling and by correlation, which are left out, so the figures for any edge that is made of them are only a rough guide.", "The remaining notes are on the crystal's structure and ground state.", "A partly filled 5f shell has several states in r²SCAN, and a calculation can end in one that is up to 0.1 eV per atom above the lowest, with another gap and another ranking of the magnetic orders.", "r²SCAN puts the filled 5f levels of plutonium too high and the empty ones too low, so the real gap may be much wider than r²SCAN's, as it was by 1.5 to 2 eV in our tests of three dioxides.", "r²SCAN can choose the wrong magnetic order, or give one to a crystal that really has none."], "caution": "Some of these results are doubtful; see the notes after them.", "values": {"electron_mass_mₑ": 2.3, "electron_masses_by_direction_mₑ": {"in the ab plane": 1.9, "along c": 3.3}, "electron_density_of_states_mass_mₑ": 2.3, "effective_density_of_conduction_states_at_300_K_per_cm3": 8.6e+19, "distance_to_the_next_conduction_band_of_its_spin_eV": 0.25, "hole_mass_mₑ": 11, "hole_masses_by_direction_mₑ": {"in the ab plane": 11, "along c": 12}, "hole_density_of_states_mass_mₑ": 12, "effective_density_of_valence_states_at_300_K_per_cm3": 9.9e+20, "distance_to_the_next_valence_band_of_its_spin_eV": 0.38}, "structure": {"cell": {"a": 5.39, "c": 13.83}, "sites": [["Pu", "3a", 0, 0, 0], ["W", "3b", 0, 0, 0.5], ["O", "18f", 0.0119, 0.4259, 0.2463]], "relaxed_in": "r²SCAN", "starting_structure": "a calculated one from the Alexandria database"}, "ground_state": {"method": "r²SCAN", "program": "dft", "energy_above_hull_meV_per_atom": 168, "magnetic_order": "antiferromagnetic"}, "notes_on_the_results": {"notes": ["The gap of these bands, 0.70 eV, is well under HSE06's, 2.05, so their edges may be other states than the real ones, or have other shapes.", "The magnetic cell is twice as large as the crystal's primitive cell. That folds the bands, so the next band can be the same one, brought from another wavevector.", "The remaining notes are on the crystal's structure and ground state.", "The ground state's moments on plutonium are the spins alone, without the orbital moments that spin–orbit coupling brings. The real moments on plutonium, and their order, may be quite different, or they may vanish.", "A distortion to a lower symmetry strains the crystal by up to 1.7% and shifts atoms by up to 0.10 Å, which is averaged out in the structure that is given."], "on_the_method": {"known_error": "We have no test on magnets or on bands as narrow as its holes', whose masses depend strongly on the functional, and whose real carriers often hop as small polarons."}}, "run_times": {"this_property": ["r²SCAN single point with band energies, 6 runs (16 atoms, 196 k-points, spin-polarised): from 44 s (bands at 159 k-points) to 88 s (bands at 1 k-point) on 16 vCPUs, summing to 7.2 min.", "BoltzTraP2, band interpolation and Boltzmann transport (16 atoms, 8 bands, 564 irreducible k-points): 8 s on 4 vCPUs (AMD EPYC).", "Together these used 1.9 vCPU-hours."]}}